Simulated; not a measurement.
{"property": "core-level binding energies and their shifts (XPS)", "surface": "α-quartz SiO₂(0001) with 9.7 geminal silanols per nm²", "species": "HNMe2 (dimethylamine), adsorbed whole. Its N is bonded to 1 H of the surface. It donates 2 hydrogen bonds.", "structure_from": "r²SCAN+rVV10 in our DFT code relaxed it, after a search with a learned potential. It's the lowest structure found in which the adsorbate stays whole, and its reactions, which may lead lower, weren't searched for. In that functional it lies at -0.81 eV from the clean slab and the free adsorbate.", "series": ["Core levels after adsorption of ammonia and the methylamines on α-quartz SiO₂(0001) with 9.7 geminal silanols per nm², changing the number of methyl groups", "Core levels after adsorption of the secondary amines on α-quartz SiO₂(0001) with 9.7 geminal silanols per nm², changing the alkyl groups", "Core levels after adsorption of HNMe2 on hydroxylated SiO₂, changing its form and face", "Core levels after adsorption of HNMe2 on α-quartz SiO₂(0001), changing how the surface is ended"], "slab": "The slab was cut from the bulk crystal, with five planes of Si. Its lowest layers are held at the bulk's places, and their cut bonds are capped with OH. Its top was annealed with the learned potential PET-MAD-S 1.6, and r²SCAN+rVV10 then chose among several forms. Here its cell has 35 Si, 84 O, 35 H, 2 C and N in all, on 1.44 nm², which makes 0.70 of the added species per nm².", "definition": "A binding energy is the energy that takes one electron out of that atom's core shell, with the other electrons relaxed and the nuclei held, as in the main line of an X-ray photoelectron spectrum (XPS). It counts from the clean face's vacuum level, with the substrate's own lines held where they are on the clean face, as spectra are aligned in practice. A measured spectrum counts from the sample's Fermi level, and so lies several eV lower, so it's the distances between the lines here, the substrate's included, that compare with one. A shift is this line less the other, so that a positive one is a higher binding energy. Its initial-state part is the change in the depth of the shell's Kohn–Sham level without a hole, and its final-state part is the rest, which is negative where the hole is better screened. Satellites, multiplets and vibrations are left out.", "method": "Plane-wave PAW DFT in VASP 6.6.1, in r²SCAN, HSE06 and PBEsol, all on that one structure, with a cutoff of 450 eV, real-space projectors, Gaussian smearing of 0.05 eV, the Γ point, and the Coulomb kernel cut off across the vacuum. The PAW files are Si_GW, O, H, C and N_GW. Each energy is the difference of two self-consistent total energies, with and without the hole (ΔSCF). The hole is spherical and has no spin, and the rest of the core is frozen. The runs have no spin. The electron leaves the slab. Our own classical correction turns the thin slab, with a hole in every cell, into a thick solid with one hole. It treats the hole as a charge in a layered dielectric (after Komsa and Pasquarello, Phys. Rev. Lett. 110, 095505, 2013), whose permittivity is the slab's own answer to a field in r²SCAN. With a hole the bands' fillings are held, with few or no empty bands, so VASP's warnings of too few bands and of their order are expected. The energy is minimised until a step gains under 3 meV, or for at most 16 steps (twice, if those still gain over 30), in PBEsol from the ground state's orbitals, and then in each other functional from the last one's. That aims at the state which grows out of the ground state, though where the hole pulls an empty level down, electrons can drift into it. Charges are Bader's, from critic2, and count the hole's own. They're only a rough guide to a shift, since a hole makes its atom's basin swell, and the border between two atoms of one element moves easily. So a species' gain of Bader electrons overstates what the hole draws from the slab, most of all where its atom is bonded to the surface. A bond here is a distance within about 0.4 Å of the sum of two covalent radii.", "scale": "The calculation gives only differences, so each functional is made to match one measured line of each element, which no shift depends on: N 1s at 405.52 eV in NH3 gas (as given by Jana and Herbert, 2023); C 1s at 290.84 eV in CH4 gas (as given by Wang and Chong, 2025); O 1s at 539.9 eV in H2O gas (as given by Ozaki et al., 2016); Si 2p3/2 at 107.1 eV in SiH4 gas (our estimate from the 107.3 eV that Ozaki et al., 2016 give for Si 2p, which we take for the doublet's centre).", "known_errors": "Our lab check was on OH, water and small molecules on oxides, half of them on TiO₂. r²SCAN missed 14 measured shifts between two lines of one element in one sample by 0.30 eV on average, or 11% of their mean size (HSE06 by 0.31 eV and PBEsol by 0.29 eV), and by 1.1 at most, and had the right sign in 14 of the 14 of 0.2 eV or more. It missed 4 distances between lines of unlike elements by 0.34 eV on average, or 0.16% (HSE06 by 0.26 eV and PBEsol by 0.53 eV), and by 0.5 at most. That met our own marks. It had no case like this one, with such a species on this sort of substrate, so these values' errors may be larger. On the molecules by which we chose the PAW files, r²SCAN's shifts differed on average from those of all-electron PySCF, whose whole core relaxes, by 0.04 eV for N (1%; 8 molecules; 0.02 eV in the final-state part alone), 0.05 eV for C (1%; 10 molecules; 0.03 eV in the final-state part alone), 0.03 eV for O (2%; 8 molecules; 0.05 eV in the final-state part alone) and 0.18 eV for Si (7%; 6 molecules; 0.11 eV in the final-state part alone). In tests on a few insulators and semiconductors, a line moved by 0.03 eV on average and 0.16 at most with the holes twice as far apart, at the same coverage (21 holes, in PBEsol); by 0.03 eV on average and 0.10 at most with a thicker slab (9 holes, in PBEsol); by 0.01 eV on average and 0.08 at most with a finer k-mesh (15 holes, in PBEsol); by 0.03 eV on average and 0.13 at most with a cutoff of 600 eV and exact projectors (9 holes, in r²SCAN). Between our thin slabs of one compound, the distance of the substrate's own lines from each other varies by up to about 0.4 eV (0.7 in SrTiO₃). No shift of a surface species from a free molecule was checked against measurements, and such a one also has the error of the face's vacuum level. The lines are for this coverage, and include the field of the species in the other cells. In three PBEsol tests outside metals, a quarter of the coverage moved a line by 0.14 to 0.37 eV, or 14 to 27% of the species' change to the vacuum level. A line also depends on its structure: bonds 0.02 Å shorter moved one molecule's Hf 4f by 0.22 eV.", "substrate": {"about": "Its own lines are of a hole on one atom near the clean slab's middle, which is only 5 Å under its outermost atoms, moved by their initial-state shifts to the mean of that element's atoms there.", "binding_energy_eV": {"Si 2p3/2": {"r²SCAN": 108.69, "HSE06": 108.74, "PBEsol": 108.44}, "O 1s": {"r²SCAN": 538.0, "HSE06": 537.98, "PBEsol": 537.98}}, "electronic_permittivity_in_the_slab's_middle_in_r²SCAN": 2.4, "change_of_the_vacuum_level_from_the_clean_face's_in_r²SCAN_eV": -0.93}, "lines": [{"line": "N 1s", "atom": "N1", "which_is": "N in HNMe2 (which has no bond to the surface), bonded to 2 H and 2 C", "atoms_like_it_with_itself": 1, "bond_lengths_ang": {"H": [1.03, 1.18], "C": [1.47, 1.47]}, "hydrogen_bonds": ["donated to O, 1.31 Å from the H", "donated to O, 1.83 Å from the H"], "height_over_the_clean_face's_outermost_heavy_atom_ang": 1.8, "binding_energy_eV": {"r²SCAN": 406.72, "HSE06": 406.81, "PBEsol": 406.75}, "shifts": [{"from": "free HNMe2's N bonded to H and 2 C", "eV": {"r²SCAN": 1.86, "HSE06": 1.93, "PBEsol": 1.78}, "initial-state_part_in_r²SCAN_eV": 2.89, "final-state_part_in_r²SCAN_eV": -1.03}], "in_r²SCAN": {"bader_charge_without_and_with_the_hole_e": [-1.22, -1.21], "species'_gain_of_bader_electrons_with_the_hole": 0.15, "correction_for_the_hole's_images_already_included_eV": 2.61}}, {"line": "C 1s", "atom": "C2", "which_is": "C in HNMe2 (which has no bond to the surface), bonded to 3 H and N", "atoms_like_it_with_itself": 2, "bond_lengths_ang": {"H": [1.09, 1.09, 1.09], "N": [1.47]}, "height_over_the_clean_face's_outermost_heavy_atom_ang": 2.1, "binding_energy_eV": {"r²SCAN": 292.35, "HSE06": 292.4, "PBEsol": 292.28}, "shifts": [{"from": "free HNMe2's C bonded to 3 H and N", "eV": {"r²SCAN": 0.95, "HSE06": 0.98, "PBEsol": 0.87}, "initial-state_part_in_r²SCAN_eV": 1.76, "final-state_part_in_r²SCAN_eV": -0.81}], "in_r²SCAN": {"bader_charge_without_and_with_the_hole_e": [0.38, -0.76], "species'_gain_of_bader_electrons_with_the_hole": 0.08, "range_of_the_like_atoms'_initial-state_shifts_from_this_one_eV": [0.0, 0.11], "correction_for_the_hole's_images_already_included_eV": 2.65}}, {"line": "O 1s", "atom": "O3", "which_is": "surface O bonded to Si", "atoms_like_it_with_itself": 1, "bond_lengths_ang": {"Si": [1.59]}, "hydrogen_bonds": ["accepted from O, 1.52 Å from the H", "accepted from N, 1.31 Å from the H"], "height_over_the_clean_face's_outermost_heavy_atom_ang": 0.1, "binding_energy_eV": {"r²SCAN": 536.2, "HSE06": 536.14, "PBEsol": 536.29}, "shifts": [{"from": "the substrate's own line", "eV": {"r²SCAN": -1.81, "HSE06": -1.85, "PBEsol": -1.68}, "initial-state_part_in_r²SCAN_eV": -1.54, "final-state_part_in_r²SCAN_eV": -0.27}], "in_r²SCAN": {"bader_charge_without_and_with_the_hole_e": [-1.5, -0.84], "correction_for_the_hole's_images_already_included_eV": 2.4}}], "agreement_of_the_functionals": {"shifts_whose_sign_they_agree_on": 3, "shifts_whose_sign_they_disagree_on": 0, "their_mean_span": "0.14 eV, or 9% of the shifts' mean size"}, "clean_face's_top_atoms'_binding_energies_in_r²SCAN_eV": ["O bonded to H and Si, 0.3 Å deep: 538.32", "O bonded to 2 Si, 1.5 Å deep: 538.17", "O bonded to 2 Si, 2.3 Å deep: 538.12"], "structure": {"about": "In Å, with z along the outward normal. The atoms with lines are numbered, and the rest of the species and the slab's nearest atoms follow.", "cell_ang": [[12.878, 0.0, 0.0], [-6.439, 11.153, 0.0], [0.0, 0.0, 23.0]], "atoms": ["N1 0.00 0.00 0.00", "C2 0.33 -1.40 0.33", "O3 1.62 0.81 -1.71", "H 0.77 0.39 -0.80", "C -0.02 0.90 1.16", "H -0.27 1.91 0.82", "H -0.74 0.57 1.90", "H 0.98 0.92 1.60", "H -0.89 0.03 -0.50", "H 0.29 -1.99 -0.58", "H -0.38 -1.80 1.05", "H 1.34 -1.44 0.74", "H 1.85 2.30 -1.88", "Si 2.34 -0.18 -2.72", "O -2.03 0.07 -1.94", "H -2.35 -0.86 -2.03", "O 2.13 3.27 -2.00", "O 3.64 0.55 -3.38", "O 1.34 -0.59 -3.97", "O 3.03 -1.48 -2.01", "H 2.62 -2.36 -1.93", "O -0.21 -2.52 -3.24", "H 1.27 -4.32 -1.84", "O -2.43 -2.59 -1.81", "Si -2.48 1.36 -2.79", "O 2.23 -4.13 -1.80", "Si -1.45 -3.46 -2.80", "O -0.71 -4.70 -2.06", "O -1.15 2.14 -3.25"]}, "run_times": ["the ground state of a slab in VASP, in PBEsol and then r²SCAN and then HSE06, with its answer to a field (157 atoms): 3,205 s on 16 vCPUs (AMD EPYC).", "a core hole of a slab in VASP, in PBEsol and then r²SCAN and then HSE06, 3 runs (157 atoms): 827 to 1,100 s each on 16 vCPUs (AMD EPYC)."]}